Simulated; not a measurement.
{"formula": "Co8Ni3", "space_group": "C2/m", "property": "relaxed structure and formation energy", "method": {"name": "r²SCAN", "program": "dft", "known_error": "On magnetic metals in our tests, it missed measured formation enthalpies by 0.08 eV per atom and volumes by 2% on average. Its competing phases and elements may have used one too. Put on one zero, their energies agreed within 0.13 meV per atom in nine of ten, but about one magnetic run in fifty ended in another state."}, "notes": ["A learned potential took the relaxation's first steps, and DFT finished it. No distortion of lower symmetry was looked for, except any that an order of spins or orbitals brings, so the crystal may be unstable against one.", "The hull is built from a list of measured and predicted phases of these elements, in the same method. Most of those were relaxed by a learned potential and then loosely by DFT, which in a few left the potential's cell as it was.", "In our tests the cohesive energies of 22 transition metals missed by 0.4 eV per atom on average, and a compound carries its elements' errors in proportion.", "The states at the Fermi level are averaged over about 0.1 eV.", "A label such as Co1 counts that element's sites, in the structure's order.", "The formation energy is relative to ferromagnetic fcc Co (lower in r²SCAN than its usual form) and ferromagnetic fcc Ni.", "Our list of phases has no other structure of this formula, so none was compared.", "r²SCAN puts the magnetic metals Cr, Fe and Co too low in energy beside many of their compounds, so one that has been made can seem unstable, most of all where that element is among its competing phases. In our tests, the formation energies of CoSb, Co₂P, Zr₂Co, HfCo₂, FeGe, FeSi and Cr₃Si lay about 0.1 to 0.2 eV per atom above measured ones, but those of Pt's alloys with Cr or Fe (CrPt₃, FePt, FePt₃ and Fe₃Pt) lay about as far below.", "r²SCAN can give a metal moments that are too large, or that the real one lacks, and can choose the wrong order."], "structure": {"cell": {"a": 7.753, "b": 3.534, "c": 8.907, "beta": 105.88}, "sites": [["Co", "4i", 0.1819, 0, 0.2733], ["Co", "4i", 0.2726, 0, 0.9088], ["Co", "4i", 0.3627, 0, 0.5452], ["Co", "4i", 0.4536, 0, 0.1819], ["Ni", "2a", 0, 0, 0], ["Ni", "4i", 0.0902, 0, 0.6353]], "relaxed_in": "r²SCAN", "before_relaxation": {"source": "a calculated one from the Alexandria database", "space_group": "C2/m", "cell": {"a": 7.834, "b": 3.544, "c": 8.967, "beta": 105.55}, "sites": [["Co", "4i", 0.1815, 0, 0.2741], ["Co", "4i", 0.273, 0, 0.9096], ["Co", "4i", 0.3625, 0, 0.545], ["Co", "4i", 0.4538, 0, 0.1818], ["Ni", "2a", 0, 0, 0], ["Ni", "4i", 0.0911, 0, 0.6372]]}}, "values": {"formation_energy_eV_per_atom": 0.0, "energy_above_hull_meV_per_atom": 22, "cohesive_energy_eV_per_atom": 4.71, "band_gap_eV": 0.0, "states_at_fermi_level_per_eV_per_atom": 0.75, "unenhanced_sommerfeld_coefficient_mJ_per_K2_per_mol_of_atoms": 1.77, "density_g_per_cm3": 9.16, "volume_Å3_per_atom": 10.67, "magnetic_order": "ferromagnetic", "kind_of_order_is_decided_in_this_method": true, "net_moment_μB_per_formula_unit": 16.76, "dimensions_of_bonding": 3, "is_polar": false, "nearest_neighbours_Å": {"Ni–Ni": 2.43, "Co–Co": 2.44, "Co–Ni": 2.46}, "neighbours": {"Co1": "8 Co at 2.44 to 2.49 Å and 4 Ni (2 at 2.46 and 2 at 2.47 Å) [cuboctahedron]", "Co2": "8 Co (1 at 2.45, 3 at 2.47 and 4 at 2.49 Å) and 4 Ni (2 at 2.46 and 2 at 2.47 Å) [cuboctahedron]", "Co3": "7 Co at 2.44 to 2.48 Å and 5 Ni (1 at 2.46, 2 at 2.47 and 2 at 2.48 Å) [cuboctahedron]", "Co4": "8 Co at 2.45 to 2.48 Å and 4 Ni at 2.49 Å [cuboctahedron]", "Ni1": "12 Co (4 at 2.46, 4 at 2.47 and 4 at 2.49 Å) [cuboctahedron]", "Ni2": "1 Ni at 2.43 Å and 11 Co at 2.46 to 2.49 Å [cuboctahedron]"}, "lowest_mixture_of_other_formulas": [{"formula": "Co3Ni", "space_group": "P6_3/mmc", "share_of_atoms": 0.909, "formation_energy_eV_per_atom": -0.021, "structure_is_from": "the Materials Project"}, {"formula": "CoNi", "space_group": "Pmma", "share_of_atoms": 0.091, "formation_energy_eV_per_atom": -0.024, "structure_is_from": "our own calculations"}], "energy_above_that_mixture_meV_per_atom": 22}, "notes_on_the_results": {"notes": ["The relaxed crystal is itself among the listed phases, one from Alexandria."]}, "run_times": {"relaxation_and_ground_state": ["The learned potential PET-OMat, first guess at the structure, which DFT may not use (11 atoms): 12 s on 4 vCPUs (AMD EPYC).", "r²SCAN single point, 17 runs: from 12 s (11 atoms, 432 k-points, light settings) to 5.5 min (11 atoms, 800 k-points, spin-polarised) on 4 vCPUs, summing to 25 min.", "r²SCAN single point, 13 runs (spin-polarised, light settings): from 17 s (22 atoms, 225 k-points) to 1.7 min (22 atoms, 216 k-points) on 16 vCPUs, summing to 9.1 min.", "r²SCAN single point, 8 runs (22 atoms, spin-polarised): from 3 s (225 k-points, light settings) to 7 s (216 k-points, light settings) on one H100 GPU, summing to 38 s.", "r²SCAN relaxation, 2 runs (11 atoms, 405 k-points, spin-polarised): 76 s (6 steps) and 3.8 min (14 steps) on 4 vCPUs.", "r²SCAN relaxation, 2 runs (spin-polarised): 5 s (11 atoms, 800 k-points, 5 steps) and 6 s (22 atoms, 192 k-points, 6 steps) on one H100 GPU.", "r²SCAN relaxation (44 atoms, 90 k-points, spin-polarised, 6 steps): 1.8 min on 16 vCPUs (Intel Xeon).", "r²SCAN single point, 5 runs (spin-polarised, light settings): from 2.0 min to 11 min (both of those: 11 atoms, 432 k-points) on 4 vCPUs, summing to 32 min.", "r²SCAN single point, 7 runs (11 atoms, 432 k-points, spin-polarised, light settings): 29 s to 12 min each on 16 vCPUs, summing to 26 min.", "r²SCAN single point, 4 runs (spin-polarised, light settings): from 12 s to 2.8 min (both of those: 22 atoms, 242 k-points) on one H100 GPU, summing to 7.5 min.", "r²SCAN single point, with its SCF unconverged (11 atoms, 432 k-points, spin-polarised, light settings): 10 min on 4 vCPUs (Intel Xeon Platinum 8488C).", "r²SCAN single point with band energies, 2 runs (11 atoms, 800 k-points, spin-polarised): 4 s (bands at 264 k-points) and 4 s (bands at 263 k-points) on one H100 GPU.", "Together these used 15 vCPU-hours and 8.4 min of an H100."]}}